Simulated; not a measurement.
{"what": "The least recoil energy that knocks O off a surface, as in sputtering and in the ion step of plasma atomic layer etching", "surface": "a rearranged form of bare monoclinic HfO₂(001)", "kick": "It's given to the O atom, along the outward normal.", "series": "Other records change the material, its ending, the modifier, its coverage, the kicked atoms or the angle.", "method": "Born–Oppenheimer molecular dynamics in plane-wave PAW DFT, with r²SCAN in VASP, a cutoff of 400 eV and no dipole correction. It has Γ alone, Gaussian smearing of 0.08 eV, whose free energy it follows, and the PAW files Hf_pv and O.", "search": "The kicked atoms are given one common velocity, and the rest start still, at 0 K. Velocity Verlet moves them on VASP's forces, with no thermostat and a time step that keeps each move under about 0.1 Å. As bonds stretch, the electrons are solved again from spin-polarised starts, and a lower state is taken. A trial near the threshold then goes back to about where that state became the lower. The energy that it still gains is added to the outward motion of the kicked atoms and their ligands. A trial ends once the leading atom has turned back, or has come clear, with whatever it carries, by 2.5 Å more than the covalent radii's sum and at least 4 Å, or by 0.8 Å less once it's over the whole slab and pulled by under 0.2 eV/Å. One that does neither in 1.6 ps or 700 steps, or that nears the slab's next image, counts as not leaving. One that is clear counts as leaving if it has energy to spare. That is its kinetic energy along the normal, less the binding that remains and the numerical drift of the total energy, of which a hot molecule, or one with atoms that weren't kicked, is charged only its rise's share. The binding comes from the slab and the fragment calculated apart, each neutral and as it stands. Kicks are tried until one that takes it off and one that doesn't lie within 6%. That assumes that a stronger kick never does less, which can fail where the atom runs into others or can take them with it. Where that seemed likely, a weaker kick was tried too.", "limits": "This is one site and one direction, and counts only the first flight. What leaves is taken to be neutral, and the electrons stay in their lowest state that was found. Their total spin is free to change, which a real flight may be too quick for, and would then cost more. There are no vibrations, which would spread the threshold, and no spin–orbit coupling, which would lower it for a heavy open-shell atom. It isn't the ion energy at which sputtering begins, since an ion passes on only part of its energy, and that has to be turned outwards.", "check_against_measurements": "Three thresholds in r²SCAN were checked against electron-beam damage. A threshold's largest part is the energy to free an atom, which was checked by 24 elements' cohesive energies, without zero-point or spin–orbit terms. In r²SCAN those are a mean of 0.36 eV (6%) off, and the differences between elements 0.51 eV (25%), of which 94% have the right sign. The three thresholds meet the marks that were set beforehand, and those differences miss theirs, of 20%. Neither check has a surface of this sort, so it's unchecked.", "slab": "Hf₃₂O₆₄, over 106 Å². The slab was cut from the bulk crystal, with 4 trilayers, of which the lowest is held. Its back is bare and relaxed. All that, and any count in its name, describes the surface as it was first made. A further search with nothing added, on learned potentials and then in DFT, found a rearranged form, which is the start here. Its energy against the first, in eV a cell, is -0.35 in r²SCAN+rVV10, -0.07 in RPBE and -0.15 in rev-vdW-DF2. Back bonds broken: 2 Hf–O. New ones: 2 Hf–O. A real surface needn't have this form. Its lattice is r²SCAN+rVV10's, from our DFT code. Its free atoms were relaxed in r²SCAN in VASP, to a largest force of 0.04 eV/Å.", "threshold_in_r²SCAN": {"eV": 12.0, "between_eV": [11.68, 12.32], "found": "as the middle of those two kicks, to within 2.7%", "the_O_leaves_just_above_it_as": "O", "ratio_to_the_frozen_removal_energy": 1.22}, "the_kicked_atoms": {"about": "In r²SCAN, before the kick. Bonds are judged by distance, up to 1.25 times the covalent radii's sum, but none is counted between a compound's cations, and only one for an H on a non-metal. Bader's charges scatter by about 0.1 e between like atoms.", "kicked_mass_Da": 16.0, "depth_of_the_O_under_the_highest_atom_Å": 1.59, "bonds_to_the_rest_Å": {"O–Hf": [2.04, 2.1, 2.16]}, "Bader_charges_e": {"the_kicked_O": -1.31, "mean_of_the_atoms_that_hold_it": {"Hf": 2.57}}, "the_slab's_gap_on_these_k_points_eV": 4.29}, "frozen_removal_energy": {"about": "The energy to take the kicked atoms far away with every atom frozen, theirs and the slab's, as single points on the r²SCAN structure. The slab and the free atoms are each neutral, and each the lowest that a few starting spins led to. The other methods start from r²SCAN's electronic states, and only rVV10 has long-range dispersion. Nothing relaxes, so it's more than a desorption energy.", "eV": {"r²SCAN": 9.86, "r²SCAN+rVV10": 9.96, "PBEsol": 10.1, "RPBE": 9.08, "HSE06": 9.49}, "the_methods": "agree that it costs energy", "spread_eV": 1.01, "spread_%_of_r²SCAN's": 10.3, "moments_in_r²SCAN_μB": {"free O": 2, "the slab that is left": 0.0}}, "trials_in_r²SCAN": [{"kick_eV": 11.68, "outcome": "the O turned back", "after_fs": 117, "steps_calculated": 83, "highest_rise_Å": 4.48, "drift_of_the_total_energy_%_of_the_kick": 1.3}, {"kick_eV": 12.32, "outcome": "O leaves", "after_fs": 94, "steps_calculated": 68, "highest_rise_Å": 5.33, "kinetic_energy_along_the_normal_eV": 0.65, "binding_that_remains_eV": 0.22, "spare_eV": 0.27, "gained_by_changes_of_spin_state_eV": 0.06, "drift_of_the_total_energy_%_of_the_kick": 1.3}, {"kick_eV": 14.1, "outcome": "O leaves", "after_fs": 57, "steps_calculated": 55, "highest_rise_Å": 4.84, "kinetic_energy_along_the_normal_eV": 2.92, "binding_that_remains_eV": 0.19, "spare_eV": 2.6, "gained_by_changes_of_spin_state_eV": 0.19, "drift_of_the_total_energy_%_of_the_kick": 1.0}], "the_slowest_flight_that_left": {"about": "In r²SCAN, after the kick of 12.32 eV. The rise, the kinetic energy and the pull are along the normal, for the centre of mass of the kicked atoms with any ligands that hung on them, less any that have broken away. Their moment is that within the PAW spheres, which hold only part of it.", "columns": ["fs", "rise_Å", "kinetic_energy_eV", "the_cell's_potential_energy_eV", "pull_back_eV_per_Å", "moment_μB"], "rows": [[4.47, 0.54, 11.49, 0.86, 2.48, 0.0], [9.2, 1.08, 9.85, 2.42, 3.67, 0.0], [13.49, 1.52, 7.91, 4.18, 4.95, 0.0], [19.48, 2.05, 5.41, 6.39, 2.68, 0.67], [26.45, 2.58, 4.11, 7.6, 2.67, 0.92], [33.08, 3.01, 3.01, 8.41, 2.36, 1.01], [42.37, 3.52, 2.01, 9.36, 1.63, 1.16], [53.25, 4.0, 1.38, 9.91, 1.02, 1.29], [67.79, 4.54, 0.95, 10.37, 0.58, 1.36], [83.99, 5.05, 0.72, 10.53, 0.3, 1.37]], "hardest_pull_eV_per_Å": 5.34, "at_a_rise_of_Å": 1.87, "as_O_comes_clear": {"angle_from_the_normal_deg": 39, "kinetic_energy_of_its_sideways_motion_eV": 0.42, "kinetic_energy_of_the_slab_eV": 0.79, "largest_move_of_an_atom_of_the_slab_Å": 0.38}}, "least_energy_of_a_particle_that_could_give_the_kick": {"about": "By the kinematics of one elastic head-on collision, from the r²SCAN threshold. They hold only for one direct hit from behind the atom, as by an electron that has crossed a thin foil, and aren't thresholds for a plasma's ions.", "an_ion_eV": {"He": 18.7, "Ne": 12.2, "Ar": 14.7, "Kr": 22.3, "Xe": 31.0}, "an_electron_keV": 81.1}, "tests_of_the_method": {"The frozen removal energy in r²SCAN on a shifted 2×2 mesh": {"eV": 9.9, "difference_eV": 0.04, "difference_%": 0.4}, "The frozen removal energy in r²SCAN with harder or semicore PAW files at 600 eV": {"eV": 9.77, "difference_eV": -0.09, "difference_%": -0.9}}, "structure": {"about": "In Å, with atoms counted from 0.", "cell": [[10.179, 0.0, 0.0], [0.0, 10.368, 0.0], [0.0, 0.0, 24.0]], "symbols": ["O", "O", "O", "O", "O", "O", "O", "O", "Hf", "Hf", "Hf", "Hf", "Hf", "Hf", "Hf", "Hf", "O", "O", "O", "O", "O", "O", "O", "O", "O", "O", "O", "O", "O", "O", "O", "O", "Hf", "Hf", "Hf", "Hf", "Hf", "Hf", "Hf", "Hf", "O", "O", "O", "O", "O", "O", "O", "O", "O", "O", "O", "O", "O", "O", "O", "O", "Hf", "Hf", "Hf", "Hf", "Hf", "Hf", "Hf", "Hf", "O", "O", "O", "O", "O", "O", "O", "O", "O", "O", "O", "O", "O", "O", "O", "O", "Hf", "Hf", "Hf", "Hf", "Hf", "Hf", "Hf", "Hf", "O", "O", "O", "O", "O", "O", "O", "O"], "positions": [[4.043, 3.686, 2.0], [4.043, 8.87, 2.0], [9.132, 3.686, 2.0], [9.132, 8.87, 2.0], [1.29, 1.035, 2.263], [1.29, 6.219, 2.263], [6.38, 1.035, 2.263], [6.38, 6.219, 2.263], [2.806, 4.949, 2.895], [2.806, 10.134, 2.895], [7.896, 4.949, 2.895], [7.896, 10.134, 2.895], [0.106, 2.399, 3.099], [0.106, 7.583, 3.099], [5.196, 2.399, 3.099], [5.196, 7.583, 3.099], [1.55, 3.67, 3.667], [1.55, 8.854, 3.667], [6.64, 3.67, 3.667], [6.64, 8.854, 3.667], [3.633, 1.3, 3.998], [3.633, 6.484, 3.998], [8.723, 1.3, 3.998], [8.723, 6.484, 3.998], [3.912, 3.978, 4.606], [3.924, 9.162, 4.564], [9.001, 3.978, 4.606], [9.013, 9.162, 4.564], [0.869, 1.602, 4.998], [0.864, 6.782, 4.985], [5.958, 1.602, 4.998], [5.954, 6.782, 4.985], [2.46, 2.815, 5.476], [2.488, 7.969, 5.442], [7.55, 2.815, 5.476], [7.578, 7.969, 5.442], [4.746, 0.224, 5.813], [4.756, 5.418, 5.831], [9.835, 0.224, 5.813], [9.846, 5.418, 5.831], [1.223, 4.16, 6.31], [1.236, 9.35, 6.271], [6.313, 4.16, 6.31], [6.325, 9.35, 6.271], [3.172, 1.286, 6.74], [3.181, 6.447, 6.682], [8.262, 1.286, 6.74], [8.27, 6.447, 6.682], [3.55, 3.797, 7.217], [3.622, 9.006, 7.095], [8.64, 3.797, 7.217], [8.712, 9.006, 7.095], [0.409, 0.97, 7.692], [0.482, 6.195, 7.665], [5.498, 0.97, 7.692], [5.572, 6.195, 7.665], [2.058, 4.954, 8.1], [2.088, 10.117, 8.031], [7.147, 4.954, 8.1], [7.177, 10.117, 8.031], [4.263, 2.328, 8.52], [4.441, 7.672, 8.468], [9.352, 2.328, 8.52], [9.53, 7.672, 8.468], [0.648, 3.675, 8.946], [0.976, 8.774, 8.95], [5.738, 3.675, 8.946], [6.066, 8.774, 8.951], [2.6, 1.273, 9.382], [2.944, 6.477, 9.28], [7.69, 1.273, 9.382], [8.033, 6.477, 9.28], [3.003, 3.954, 9.874], [3.402, 9.122, 9.684], [8.092, 3.953, 9.874], [8.492, 9.122, 9.684], [4.97, 1.571, 10.419], [5.27, 6.892, 10.379], [-0.12, 1.571, 10.419], [0.181, 6.892, 10.379], [1.342, 2.935, 10.816], [1.953, 7.867, 10.71], [6.431, 2.935, 10.816], [7.042, 7.867, 10.71], [3.332, 0.435, 11.088], [4.04, 5.427, 10.933], [8.422, 0.435, 11.088], [9.13, 5.427, 10.933], [0.298, 4.252, 11.767], [2.04, 9.466, 11.823], [5.388, 4.252, 11.767], [7.13, 9.466, 11.823], [2.504, 1.904, 12.008], [2.81, 6.518, 11.916], [7.593, 1.904, 12.008], [7.899, 6.518, 11.916]], "held_atoms": [0, 1, 2, 3, 4, 5, 6, 7, 8, 9, 10, 11, 12, 13, 14, 15, 16, 17, 18, 19, 20, 21, 22, 23], "kicked_atoms": [76], "direction_of_the_kick": [0, 0, 1], "moves_of_over_0.2_Å_by_the_end_of_the_trial_at_12.32_eV": {"O 68": [0.28, -0.08, 0.15], "O 76": [-0.72, -1.3, 5.33], "Hf 84": [0.04, -0.03, 0.38]}}, "run_times": ["r²SCAN relaxation in VASP (96 atoms): 519 s on 16 vCPUs (AMD EPYC).", "single point in VASP (r²SCAN), 8 runs (95 to 96 atoms): 204 to 2,800 s each on 16 vCPUs (AMD EPYC, Intel Xeon).", "single points of a free atom or molecule in VASP, in several spin states (r²SCAN), 2 runs (1 atoms): 37 to 46 s each on 16 vCPUs (AMD EPYC).", "a leg of a r²SCAN trajectory in VASP, 9 runs (96 atoms): 4,103 to 5,899 s each on 16 vCPUs (AMD EPYC, Intel Xeon).", "single points in VASP (r²SCAN, r²SCAN+rVV10, PBEsol, RPBE), 2 runs (95 to 96 atoms): 193 to 194 s each on 16 vCPUs (AMD EPYC).", "single points of a free atom or molecule in VASP, in several spin states (r²SCAN, r²SCAN+rVV10, PBEsol, RPBE) (1 atoms): 45 s on 16 vCPUs (AMD EPYC).", "r²SCAN single point in VASP, with Bader's charges by critic2 (96 atoms): 201 s on 16 vCPUs (AMD EPYC).", "single points in VASP (r²SCAN, HSE06), 2 runs (95 to 96 atoms): 909 to 1,362 s each on 16 vCPUs (AMD EPYC, Intel Xeon).", "single points of a free atom or molecule in VASP, in several spin states (r²SCAN, HSE06) (1 atoms): 55 s on 16 vCPUs (AMD EPYC)."]}